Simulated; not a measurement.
{"material": "amorphous As₄₅Ge₂₁Se₃₄", "family": "selector and phase-change alloys", "design": {"base": "As", "second": "Se", "second_percent": 34, "third": "Ge", "third_percent": 21, "fourth": null, "fourth_percent": 0}, "nominal_atomic_percent": {"As": 45.0, "Ge": 21.0, "Se": 34.0}, "method": "One cell of this glass, which learned potentials quenched from the melt and DFT then relaxed. One cell's values scatter about the glass's. The melts were cooled under a load, which was chosen to bring six trial glasses near their measured densities. So fast a quench leaves more disorder than a real glass has, and the composition may really crystallise or unmix. VASP then calculated the cells in r²SCAN+rVV10 at one k-point, without spin. A cell counts as relaxed if no force is over 0.15 eV/Å. A learned potential proposes how the ions follow a strain or a field, and directions in which it slides are pinned. That can leave one cell's modulus a fifth too high. The moduli are Voigt's averages, an upper bound. Neighbours are counted within 0.4 Å of the sum of their covalent radii but not across four-membered rings, and their means are over the atoms. The mean bond length averages each kind of bond's median. The formation energy is from the elements' crystals and molecules, whose runs had their own cutoff and k-meshes, with no correction. The electrons' responses are plain r²SCAN's. The spectrum is of independent electrons on a finer mesh, with the empty bands raised by HSE06's shift. Tauc's line is fitted where α is 100,000 to 400,000 per cm. The index is at 1550 nm, from that spectrum alone. The index leaves out the defects' absorption, below the Tauc gap or under 0.25 eV in r²SCAN. A nearly gapless cell's index can be a fifth from the others'.", "check_against_measurements": {"summary": "Against measurements on chalcogenide films and glasses, this method's mean error, and its root-mean-square error in a change, were: density 3% low and 4% (32 cases, and 1 with no value); Young's modulus 14% low and 20% (32 cases); index 7% high and 11% (18 cases); dielectric constant κ 4% high and 24% (8 cases, and 2 with no value); Tauc gap 22% low and 29% (27 cases). Over amorphous materials of all sorts, they were 1% high and 2% for 50 bond lengths, and 1% high and 13% for 53 coordination numbers. Between like materials the Tauc gap did no better than predicting no change. There were too few cases to judge dielectric constant κ. No formation energy or thermal conductivity was compared.", "properties": {"density": {"bar": "met", "least_change_taken_as_resolved": "10%"}, "Young's modulus": {"bar": "missed, with an error in a change of 20%, against a bar of 13% and 44% for predicting no change", "least_change_taken_as_resolved": "22%"}, "refractive index": {"bar": "missed, with an error in a change of 11%, against a bar of 3.5% and 22% for predicting no change", "least_change_taken_as_resolved": "13%"}, "mean bond length": {"bar": "missed, with an error in a change of 2.7% among films, against a bar of 2% and 22% for predicting no change", "least_change_taken_as_resolved": "4%"}, "mean coordination number": {"bar": "missed, with an error in a change of 13% (15% among films), against a bar of 10% and 69% for predicting no change", "least_change_taken_as_resolved": "17%"}}, "failed": {"Tauc gap, between like materials": "an error in a change of 29%, against a bar of 9% and 24% for predicting no change"}}, "atoms_in_the_cell": {"As": 46, "Ge": 21, "Se": 35}, "density_g_per_cm3": 4.592, "youngs_modulus_gpa": 24.012, "mean_coordination": 2.863, "mean_bond_length_angstrom": 2.447, "formation_energy_ev_per_atom": -0.021, "bulk_modulus_gpa": 19.591, "shear_modulus_gpa": 9.266, "failures": [], "structure_from_the_learned_potential": {"cubic_cell_side_angstrom": 14.129, "positions_angstrom": {"As": [[3.389, 5.961, 6.441], [7.917, 11.018, 6.876], [12.924, 1.232, 3.719], [0.103, 4.655, 11.575], [9.207, 12.725, 5.622], [4.251, 6.857, 2.472], [2.167, 11.54, 7.86], [0.355, 0.741, 10.355], [12.55, 13.868, 1.803], [7.839, 2.454, 1.959], [8.37, 6.112, 3.961], [12.825, 2.677, 11.099], [6.477, 4.441, 4.12], [6.661, 9.641, 9.315], [1.977, 10.596, 5.58], [5.107, 6.396, 4.715], [3.524, 10.696, 0.845], [11.587, 12.415, 6.274], [9.676, 7.464, 10.83], [5.81, 5.018, 1.77], [9.382, 9.022, 6.676], [13.101, 1.549, 0.203], [13.77, 1.038, 8.078], [11.331, 0.019, 8.0], [9.313, 1.481, 3.804], [8.212, 11.566, 9.297], [10.141, 13.353, 1.85], [6.237, 8.407, 2.286], [1.318, 12.54, 4.158], [2.935, 3.784, 5.262], [9.356, 1.216, 0.473], [1.066, 4.344, 9.279], [7.127, 6.142, 7.725], [0.423, 2.257, 2.091], [8.795, 0.273, 7.383], [14.08, 11.248, 12.449], [7.767, 6.563, 1.575], [8.319, 2.254, 5.944], [2.24, 0.534, 1.71], [13.032, 3.305, 8.673], [6.944, 8.053, 4.676], [11.208, 3.066, 3.45], [3.908, 2.491, 12.707], [10.462, 10.667, 9.936], [0.422, 8.883, 3.094], [13.904, 12.527, 10.294]], "Ge": [[0.04, 5.948, 6.275], [12.69, 8.696, 4.775], [5.827, 0.997, 1.593], [11.207, 10.381, 7.601], [10.431, 3.27, 11.842], [11.474, 12.862, 10.115], [13.689, 7.369, 1.341], [6.402, 8.912, 11.645], [5.756, 11.711, 0.334], [8.67, 4.431, 8.508], [11.604, 10.069, 1.629], [4.078, 0.404, 6.332], [3.411, 11.898, 3.018], [5.648, 3.813, 10.371], [1.99, 5.342, 1.094], [2.222, 11.986, 13.261], [8.72, 1.248, 12.035], [5.43, 13.327, 3.164], [11.188, 2.788, 1.012], [2.947, 9.732, 10.759], [8.398, 8.032, 8.728]], "Se": [[10.348, 5.189, 10.113], [13.336, 9.431, 7.005], [7.414, 2.596, 9.319], [3.259, 9.476, 8.422], [13.847, 10.832, 1.941], [4.173, 8.14, 12.048], [10.07, 3.732, 6.76], [1.7, 3.697, 13.164], [10.712, 9.745, 3.84], [11.605, 8.058, 0.4], [0.55, 3.66, 5.88], [0.625, 9.341, 11.203], [2.106, 0.505, 5.038], [0.167, 6.497, 8.599], [7.021, 11.771, 2.391], [5.769, 4.099, 12.718], [3.985, 13.143, 8.223], [6.175, 14.025, 5.28], [1.385, 7.397, 13.998], [1.772, 7.156, 5.16], [4.189, 2.704, 7.012], [3.648, 11.909, 11.339], [4.188, 10.286, 4.659], [12.088, 6.434, 5.227], [1.844, 0.189, 13.48], [3.809, 2.326, 10.297], [10.661, 4.674, 13.772], [7.754, 6.977, 12.167], [5.348, 5.929, 9.312], [3.88, 2.388, 1.76], [10.404, 11.525, 0.249], [13.812, 5.144, 2.05], [7.322, 10.443, 13.219], [10.776, 13.978, 12.077], [5.879, 14.005, 13.605]]}}, "structure_relaxed_by_dft": {"cubic_cell_side_angstrom": 14.09, "positions_angstrom": {"As": [[3.566, 6.003, 6.518], [7.808, 10.857, 6.782], [12.781, 1.336, 3.814], [0.089, 4.569, 11.492], [9.061, 12.626, 5.549], [4.234, 6.727, 2.854], [2.146, 11.472, 7.879], [0.517, 0.579, 10.258], [12.404, 13.798, 1.999], [7.726, 2.42, 1.989], [8.592, 6.336, 3.486], [12.857, 2.517, 11.033], [6.707, 5.053, 4.699], [6.686, 9.516, 9.349], [1.955, 10.598, 5.559], [5.332, 7.082, 5.072], [3.42, 10.585, 0.733], [11.445, 12.508, 6.267], [9.842, 7.436, 10.735], [5.622, 4.713, 2.495], [9.324, 8.931, 6.586], [12.939, 1.37, 0.264], [13.92, 0.787, 8.003], [11.128, 0.245, 7.892], [9.232, 1.463, 3.8], [8.134, 11.51, 9.195], [9.97, 13.281, 1.877], [6.047, 8.065, 1.606], [1.212, 12.546, 4.177], [3.048, 3.966, 5.226], [9.237, 1.163, 0.479], [1.094, 4.311, 9.199], [7.076, 6.08, 7.804], [0.345, 2.199, 2.073], [8.477, 0.128, 7.318], [14.017, 11.013, 12.283], [7.429, 6.01, 1.322], [8.092, 2.175, 5.892], [2.131, 0.438, 1.68], [13.135, 3.049, 8.562], [7.677, 8.596, 3.331], [11.063, 3.136, 3.436], [3.745, 2.363, 12.739], [10.405, 10.704, 9.85], [0.53, 8.906, 3.179], [13.792, 12.397, 10.186]], "Ge": [[0.071, 5.969, 6.294], [12.749, 8.806, 4.839], [5.733, 0.964, 1.65], [11.104, 10.387, 7.527], [10.445, 3.201, 11.723], [11.382, 12.946, 9.955], [13.737, 7.337, 1.502], [6.558, 8.921, 11.696], [5.623, 11.689, 0.27], [8.624, 4.346, 8.488], [11.617, 10.065, 1.67], [4.005, 0.442, 6.298], [3.234, 11.878, 2.886], [5.64, 3.751, 10.497], [2.183, 5.436, 1.127], [2.124, 11.875, 13.128], [8.685, 1.19, 12.008], [5.267, 13.232, 3.156], [11.075, 2.744, 0.987], [3.081, 9.674, 10.66], [8.418, 7.959, 8.706]], "Se": [[10.376, 5.123, 9.994], [13.295, 9.477, 7.11], [7.395, 2.539, 9.41], [3.429, 9.475, 8.307], [13.896, 10.773, 1.896], [4.304, 8.215, 12.134], [9.894, 3.626, 6.649], [1.641, 3.709, 13.167], [10.833, 9.963, 3.94], [11.556, 7.914, 0.7], [0.639, 3.688, 5.909], [0.771, 9.174, 11.006], [2.14, 0.578, 4.878], [14.079, 6.405, 8.642], [6.823, 11.612, 2.347], [5.657, 3.922, 12.868], [3.73, 13.31, 8.286], [6.036, 13.716, 5.336], [1.414, 7.477, 14.056], [1.856, 7.187, 5.313], [4.27, 2.73, 6.925], [3.588, 11.919, 11.228], [4.094, 10.251, 4.514], [12.122, 6.517, 5.182], [1.65, 0.096, 13.433], [3.769, 2.324, 10.292], [10.715, 4.623, 13.661], [8.154, 7.222, 12.412], [5.502, 5.966, 9.624], [3.779, 2.358, 1.744], [10.504, 11.534, 0.201], [14.036, 5.129, 2.226], [7.25, 10.851, 12.871], [10.751, 13.93, 12.034], [5.763, 14.002, 13.583]]}}, "run_times": ["melt and quench on a learned NEP in LAMMPS, and an anneal on PET-MAD-S 1.6, 6 runs (98 to 102 atoms): 953 to 1,669 s each on 4 vCPUs (AMD EPYC).", "r²SCAN+rVV10 relaxation in VASP, 6 runs (98 to 102 atoms): 253 to 1,745 s each on 16 vCPUs (AMD EPYC, Intel Xeon).", "r²SCAN response to a field in VASP, 4 runs (98 to 102 atoms): 1,052 to 3,613 s each on 16 vCPUs (AMD EPYC, Intel Xeon).", "r²SCAN+rVV10 force constants in VASP, 4 runs (98 to 102 atoms): 574 to 1,195 s each on 16 vCPUs (AMD EPYC).", "r²SCAN+rVV10 elastic constants in VASP, 6 runs (98 to 102 atoms): 591 to 1,058 s each on 16 vCPUs (AMD EPYC, Intel Xeon).", "HSE06 levels in VASP, 4 runs (98 to 102 atoms): 120 to 205 s each on 16 vCPUs (AMD EPYC, Intel Xeon).", "r²SCAN optical spectrum in VASP, 4 runs (98 to 102 atoms): 433 to 721 s each on 16 vCPUs (AMD EPYC, Intel Xeon)."]}